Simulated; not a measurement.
{"formula": "SrCaMnF6", "space_group": "P312", "property": "magnetic ground state among collinear orders", "method": {"name": "r²SCAN+U (U = 1.7 eV on Mn)", "program": "dft", "known_error": "On oxides and halides with a U in our tests, it told rightly whether a magnet has a net moment or is an antiferromagnet in 158 of 184, missed measured ordered moments by 0.3 μB on average, and gave an order to 10 of 11 that really have none. Its competing phases and elements may have used any of our builds. Put on one zero, their energies agreed within 0.13 meV per atom in nine of ten, but about one magnetic run in fifty ended in another state."}, "notes": ["The moments are spins alone, and a site's is that within a sphere whose radius is about 0.4 of its atom's shortest bond.", "In our tests on five chlorides and bromides, the gap in r²SCAN with a U was up to 1.5 eV too narrow. We have tested no fluoride, whose gap may be several eV too narrow."], "caution": "Some of these results are doubtful; see the notes after them.", "values": {"magnetic_order": "ferromagnetic", "kind_of_order_is_decided_in_this_method": false, "net_moment_μB_per_formula_unit": 5.0, "magnetisation_T": 0.42, "site_moments_μB": {"Mn": 4.29}, "list_of_orders": [{"order": "spins opposed in all of the Mn–Mn pairs at 4.77 Å and none at 5.82 Å", "energy_meV_per_magnetic_atom": -0.1}, {"order": "parallel spins", "energy_meV_per_magnetic_atom": 0}, {"order": "spins opposed in none of the Mn–Mn pairs at 4.77 Å and 2/3 at 5.82 Å", "energy_meV_per_magnetic_atom": 0.0}, {"order": "spins opposed in all of the Mn–Mn pairs at 4.77 Å and 2/3 at 5.82 Å", "energy_meV_per_magnetic_atom": 0.0}]}, "structure": {"cell": {"a": 5.825, "c": 4.772}, "sites": [["Sr", "1a", 0, 0, 0], ["Ca", "1d", "1/3", "2/3", 0.5], ["Mn", "1e", "2/3", "1/3", 0], ["F", "6l", 0.3672, 0.0116, 0.7609]], "relaxed_in": "r²SCAN+U (U = 1.7 eV on Mn)", "starting_structure": "a calculated one from the Alexandria database"}, "ground_state": {"method": "r²SCAN+U", "program": "dft", "energy_above_hull_meV_per_atom": 119}, "notes_on_the_results": {"notes": ["By their coarse meshes of k-points, the list's energies can be several meV off.", "The lowest orders that were compared lie within 1 meV per magnetic atom of each other, so in this method the crystal would order only below about 10 K, if at all, unless other pairs of spins couple more strongly.", "The magnetic order is undecided, since the lowest states are too close to rank with confidence. One of them has opposed spins and no net moment, and the values are for another.", "No state is clearly lower than this one, of those found from four collinear starts. The list's distances and energies, per Mn, are from rougher runs with fewer k-points, on the structure relaxed from parallel spins. With the full k-points, and relaxed only where that promised a gain, the best other state lies 0.1 meV per Mn lower. That is so slight that parallel spins are shown by convention. The gap depends on the order: in r²SCAN+U and on the same k-points, another state, with opposed spins and no net moment, has a gap that is 0.24 eV wider."]}}